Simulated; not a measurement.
{"formula": "RhIr3ZnB3", "space_group": "Pmmm", "property": "relaxed structure and formation energy", "method": {"name": "r²SCAN", "program": "our DFT code", "known_error": "On alloys and other crystals with few anions or none in our tests, it missed measured formation enthalpies by 0.05 eV per atom and volumes by 1.5% on average. Its competing phases and elements may have used any of our builds. Put on one zero, their energies agreed within 0.13 meV per atom in nine of ten, but about one magnetic run in fifty ended in another state."}, "notes": ["A learned potential took the relaxation's first steps, and DFT finished it. No distortion of lower symmetry was looked for, except any that an order of spins or orbitals brings, so the crystal may be unstable against one.", "The values with spin–orbit coupling rest on a further run, with no atom moved. All the others leave it out. In our tests on six compounds, our DFT code and VASP differed by 0.01 eV per atom on average in the coupling's effect on the formation energy.", "The hull is built from a list of measured and predicted phases of these elements, in the same method. Most of those were relaxed by a learned potential and then loosely by DFT, which in a few left the potential's cell as it was.", "In our tests the cohesive energies of 22 transition metals missed by 0.4 eV per atom on average, and a compound carries its elements' errors in proportion.", "The states at the Fermi level are averaged over about 0.1 eV.", "A label such as Ir1 counts that element's sites, in the structure's order.", "Our list of phases has no other structure of this formula, so none was compared."], "structure": {"cell": {"a": 2.793, "b": 2.831, "c": 23.05}, "sites": [["Rh", "2q", 0, 0, 0.42], ["Ir", "2r", 0, 0.5, 0.3104], ["Ir", "2s", 0.5, 0, 0.0848], ["Ir", "2t", 0.5, 0.5, 0.1986], ["Zn", "1e", 0, 0.5, 0], ["Zn", "1h", 0.5, 0.5, 0.5], ["B", "2q", 0, 0, 0.2423], ["B", "2r", 0, 0.5, 0.1228], ["B", "2t", 0.5, 0.5, 0.3795]], "relaxed_in": "r²SCAN", "before_relaxation": {"source": "a calculated one, made by putting other elements into a structure from the Materials Project or the Crystallography Open Database and relaxing it with the learned potential PET-OMat", "space_group": "Pmmm", "cell": {"a": 2.805, "b": 2.841, "c": 23.354}, "sites": [["Rh", "2q", 0, 0, 0.4206], ["Ir", "2r", 0, 0.5, 0.3114], ["Ir", "2s", 0.5, 0, 0.0853], ["Ir", "2t", 0.5, 0.5, 0.1991], ["Zn", "1e", 0, 0.5, 0], ["Zn", "1h", 0.5, 0.5, 0.5], ["B", "2q", 0, 0, 0.2436], ["B", "2r", 0, 0.5, 0.1242], ["B", "2t", 0.5, 0.5, 0.3798]]}}, "values": {"formation_energy_eV_per_atom": -0.333, "energy_above_hull_meV_per_atom": 11, "cohesive_energy_eV_per_atom": 6.19, "band_gap_eV": 0.0, "states_at_fermi_level_per_eV_per_atom": 0.29, "unenhanced_sommerfeld_coefficient_mJ_per_K2_per_mol_of_atoms": 0.68, "density_g_per_cm3": 14.16, "volume_Å3_per_atom": 11.39, "magnetic_order": "none", "formation_energy_with_spin_orbit_eV_per_atom": -0.315, "band_gap_with_spin_orbit_eV": 0.0, "states_at_fermi_level_with_spin_orbit_per_eV_per_atom": 0.31, "dimensions_of_bonding": 3, "is_polar": false, "nearest_neighbours_Å": {"Ir–B": 2.11, "Rh–B": 2.2, "Rh–Zn": 2.71, "Ir–Zn": 2.79}, "neighbours": {"Rh": "4 B at 2.20 Å, 4 Zn at 2.71 Å, 4 Rh (2 at 2.79 and 2 at 2.83 Å) and 2 Ir at 2.89 Å", "Ir1": "4 B (2 at 2.11 and 2 at 2.12 Å), 6 Ir (2 at 2.79, 2 at 2.83 and 2 at 2.93 Å) and 2 Rh at 2.89 Å", "Ir2": "4 B at 2.17 Å, 4 Zn at 2.79 Å and 6 Ir (2 at 2.79, 2 at 2.83 and 2 at 2.98 Å)", "Ir3": "6 B (4 at 2.23 and 2 at 2.24 Å) and 8 Ir at 2.79 to 2.98 Å [IrB₆ trigonal prism]", "Zn1": "8 Ir at 2.79 Å, 4 Zn (2 at 2.79 and 2 at 2.83 Å) and 2 B at 2.83 Å", "Zn2": "8 Rh at 2.71 Å, 2 B at 2.78 Å and 4 Zn (2 at 2.79 and 2 at 2.83 Å)", "B1": "6 Ir (2 at 2.11 and 4 at 2.23 Å)", "B2": "6 Ir (4 at 2.17 and 2 at 2.24 Å) and 1 Zn at 2.83 Å", "B3": "2 Ir at 2.12 Å, 4 Rh at 2.20 Å and 1 Zn at 2.78 Å"}, "lowest_mixture_of_other_formulas": [{"formula": "Ir4B3", "space_group": "Fmm2", "share_of_atoms": 0.438, "formation_energy_eV_per_atom": -0.26, "structure_is_from": "our own calculations"}, {"formula": "Ir2ZnB2", "space_group": "I4/mmm", "share_of_atoms": 0.312, "formation_energy_eV_per_atom": -0.353, "structure_is_from": "the Materials Project"}, {"formula": "Rh2ZnB", "space_group": "Cmcm", "share_of_atoms": 0.25, "formation_energy_eV_per_atom": -0.48, "structure_is_from": "OQMD"}], "energy_above_that_mixture_meV_per_atom": 11}, "notes_on_the_results": {"notes": ["The formation energy is relative to fcc Rh, fcc Ir, hcp Zn and α-rhombohedral B.", "No lower state came from starting with parallel or opposed spins."]}, "run_times": {"relaxation_and_ground_state": ["The learned potential PET-MAD, first guess at the structure, which DFT may not use (16 atoms): 13 s on 4 vCPUs (Intel Xeon).", "Our DFT code, r²SCAN single point, 8 runs (16 atoms): from 18 s (162 k-points, light settings) to 58 s (162 k-points, spin-polarised, light settings) on 4 vCPUs (Intel Xeon), summing to 4.4 min.", "Our DFT code, r²SCAN single point, 5 runs: from 12 s (32 atoms, 81 k-points, spin-polarised, light settings) to 23 s (32 atoms, 90 k-points, spin-polarised, light settings) on 16 vCPUs, summing to 88 s.", "Our DFT code, r²SCAN relaxation (16 atoms, 200 k-points, 6 steps): 10 s on 16 vCPUs (AMD EPYC).", "Our DFT code, r²SCAN single point with band energies (16 atoms, 242 k-points, bands at 248 k-points): 16 s on 16 vCPUs (AMD EPYC).", "Our DFT code, r²SCAN single point with density of states (16 atoms, 126 k-points, 1,008-point k-mesh for the density of states): 16 s on 16 vCPUs (AMD EPYC).", "Our DFT code, r²SCAN+SOC single point with density of states (16 atoms, 126 k-points, 1,008-point k-mesh for the density of states): 51 s on 16 vCPUs (Intel Xeon).", "Together these used 67 vCPU-minutes."]}}